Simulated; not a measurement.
{"formula": "Cs2KLuCl6", "space_group": "Fm-3m", "property": "orbital make-up of the electronic states", "method": {"name": "r²SCAN+rVV10, with Löwdin's projections of the states", "program": "our DFT code", "known_error": "In our tests on 61 crystals, our DFT code and VASP agreed within 0.05 eV on a centre and 1 point on a share nine times in ten, but another choice of orbitals often changes a share by 10 to 60% of itself, and typically moves a centre by 0.1 eV, or by 0.3 for an early metal's d and 0.7 for a metal's p."}, "notes": ["Our DFT code projects the states on free atoms' orbitals, made orthogonal by Löwdin's method, and our own script averages over energy, so counts and shares are approximate.", "A shell's centre is the mean energy of the middle 80% of its filled states, over all its element's atoms, and its marks are the means around their 10% and 90% points. Its count includes its share of the bonds, so a formally empty shell has one too.", "Energies are from the valence-band top, and states are counted down to −12 eV, or −17 for Cs 5p, K 3p, Lu 5d and Cl 3p. A shell may have gaps between its marks, so its centre is a mean and needn't be a level. Weight in a distant band can pull a mark far out, and the centre too.", "The shares of the highest filled and the lowest empty state are means over any states that are degenerate with them. Those within 0.3 eV can differ, since a flatter band nearby can outweigh that state.", "The rest of the states lies in shells that aren't named, such as most elements' outer s, or in no orbital, as between the atoms. At the lowest empty state it is so large that the named shells are a poor description. Most metals' empty p shells aren't projected on, so their neighbours' counts and shares take in part of that weight.", "The empty d shell of Cs isn't projected on, so the other atoms' shares take in part of that weight.", "The d shell of Lu is wide enough to take in part of the neighbours' states, so its weight in the filled states can be too high.", "r²SCAN puts Lu's filled 4f levels too high, so their centre is too shallow.", "These states are calculated without spin–orbit coupling, which would split Cs 5p and Lu 4f.", "The remaining notes are on the crystal's structure and ground state.", "The gap of a halide in r²SCAN+rVV10 is typically 25 to 35% too narrow, by our tests."], "values": {"filled_shells": {"Cs 5p": {"electrons_per_atom": 6.0, "centre_eV": -6.01, "lower_mark_eV": -6.1, "upper_mark_eV": -6.0}, "K 3p": {"electrons_per_atom": 6.0, "centre_eV": -10.68, "lower_mark_eV": -10.9, "upper_mark_eV": -10.6}, "Lu 5d": {"electrons_per_atom": 1.8, "centre_eV": null, "lower_mark_eV": null, "upper_mark_eV": -1.3}, "Lu 4f": {"electrons_per_atom": 14.0, "centre_eV": -2.19, "lower_mark_eV": -2.3, "upper_mark_eV": -2.0}, "Cl 3p": {"electrons_per_atom": 5.6, "centre_eV": -0.92, "lower_mark_eV": -1.9, "upper_mark_eV": -0.2}}, "shares_within_0.3_eV_of_the_valence_band_top_percent": {"Cl 3p": 97, "Lu 4f": 2, "the rest": 1}, "shares_within_0.3_eV_of_the_conduction_band_bottom_percent": {"Lu 5d": 61, "Cl 3p": 7, "the rest": 31}, "shares_of_the_highest_filled_state_percent": {"Cl 3p": 100}, "shares_of_the_lowest_empty_state_percent": {"the rest": 100}}, "structure": {"cell": {"a": 10.971}, "sites": [["Cs", "8c", 0.25, 0.25, 0.25], ["K", "4a", 0, 0, 0], ["Lu", "4b", 0.5, 0.5, 0.5], ["Cl", "24e", 0.2664, 0, 0]], "relaxed_in": "r²SCAN+rVV10", "starting_structure": "a calculated one from the Materials Project"}, "ground_state": {"method": "r²SCAN+rVV10", "program": "our DFT code", "energy_above_hull_meV_per_atom": 6, "magnetic_order": "none"}, "notes_on_the_results": {"notes": ["Part of Lu 5d lies far down, among the s bands, which pull its lower mark down to −13.2 eV, and can pull its centre too, which comes out at −3.57 eV, so neither is given as a value.", "The highest energy at which Cs 5p holds most of the states is −5.94 eV, and the next band begins 3.20 eV above that. The highest energy at which K 3p holds most of the states is −10.64 eV, and the next band begins 4.50 eV above that."]}, "run_times": {"this_property": ["Our DFT code, r²SCAN+rVV10 single point with density of states (10 atoms, 4×4×4 k-mesh, 9×9×9 k-mesh for the density of states): 7 s on 16 vCPUs (AMD EPYC)."]}}